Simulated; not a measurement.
{"series": "V on Si in 3C-SiC", "what_changes": "the dopant's concentration, and with it the shape of its ordered array", "about": "These values are gathered from the members' own records, and the series may have further members that aren't given here. A pair of members is compared in the methods that have both. The methods disagree on it if two put it in opposite orders, each by more than any stated margin, and it's otherwise too close to tell if one is within that margin. Signs are counted likewise. A percentage is null where the mean size is within the margin. Agreement between methods doesn't show that they're right.", "quantities": [{"quantity": "free electrons for each dopant, with holes negative", "methods_and_checks": ["Plane-wave PAW calculations in VASP 6.6.1 (our patched build) of ordered supercells with the undoped lattice, on r²SCAN's structures (with rVV10 in a layered host), with no spin–orbit coupling. Our own script unfolds their bands onto the host's."], "members": [{"member": "1.56% of the Si sites (7.6×10²⁰ cm⁻³)", "note": "It lowers its site's symmetry to the point group -42m. Another site or form lies close, and the other methods might prefer it. In r²SCAN, TASK and LAK it has a moment. In r²SCAN, TASK and LAK other states lie between the host's edges, so the cell's own gap is narrower.", "r²SCAN": 0.0, "TASK": 0.0, "LAK": 0.0}, {"member": "3.12% of the Si sites (1.5×10²¹ cm⁻³)", "note": "It lowers its site's symmetry to the point group -42m. Another site or form lies close, and the other methods might prefer it. In HSE06, r²SCAN, TASK and LAK it has a moment. In HSE06, r²SCAN, TASK and LAK other states lie between the host's edges, so the cell's own gap is narrower.", "HSE06": 0.0, "r²SCAN": 0.0, "TASK": 0.0, "LAK": 0.0}, {"member": "6.25% of the Si sites (3.0×10²¹ cm⁻³)", "note": "It lowers its site's symmetry to the point group -42m. Another site or form lies close, and the other methods might prefer it. In HSE06, r²SCAN, TASK and LAK it has a moment. In HSE06, r²SCAN, TASK and LAK other states lie between the host's edges, so the cell's own gap is narrower.", "HSE06": 0.0, "r²SCAN": 0.0, "TASK": 0.0, "LAK": 0.0}], "agreement": {"margin": 0.15, "all methods": {"on_each_member's_sign": {"agree": 0, "disagree": 0, "too_close_to_tell": 3}, "on_each_pair's_order": {"agree": 0, "disagree": 0, "too_close_to_tell": 3}}, "TASK against r²SCAN": {"on_each_member's_sign": {"agree": 0, "disagree": 0, "too_close_to_tell": 3}, "on_each_pair's_order": {"agree": 0, "disagree": 0, "too_close_to_tell": 3}, "mean_difference": 0.0, "mean_absolute_difference_as_percent_of_the_mean_size": null, "mean_absolute_difference_in_changes_between_members_as_percent_of_their_mean_size": null}, "LAK against r²SCAN": {"on_each_member's_sign": {"agree": 0, "disagree": 0, "too_close_to_tell": 3}, "on_each_pair's_order": {"agree": 0, "disagree": 0, "too_close_to_tell": 3}, "mean_difference": 0.0, "mean_absolute_difference_as_percent_of_the_mean_size": null, "mean_absolute_difference_in_changes_between_members_as_percent_of_their_mean_size": null}, "HSE06 against r²SCAN": {"on_each_member's_sign": {"agree": 0, "disagree": 0, "too_close_to_tell": 2}, "on_each_pair's_order": {"agree": 0, "disagree": 0, "too_close_to_tell": 1}, "mean_difference": 0.0, "mean_absolute_difference_as_percent_of_the_mean_size": null, "mean_absolute_difference_in_changes_between_members_as_percent_of_their_mean_size": null}}}, {"quantity": "the gap between the cell's own filled and empty bands, at the undoped lattice, in eV", "methods_and_checks": ["Plane-wave PAW calculations in VASP 6.6.1 (our patched build) of ordered supercells with the undoped lattice, on r²SCAN's structures (with rVV10 in a layered host), with no spin–orbit coupling. Our own script unfolds their bands onto the host's. It's over the k-points that were run, and counts the dopant's own bands. It's negative where they overlap, and isn't given where the carriers are clearly free or a band is partly filled."], "members": [{"member": "1.56% of the Si sites (7.6×10²⁰ cm⁻³)", "note": "It lowers its site's symmetry to the point group -42m. Another site or form lies close, and the other methods might prefer it. In r²SCAN, TASK and LAK it has a moment. In r²SCAN, TASK and LAK other states lie between the host's edges, so the cell's own gap is narrower.", "r²SCAN": 0.486, "TASK": 0.527, "LAK": 0.792}, {"member": "3.12% of the Si sites (1.5×10²¹ cm⁻³)", "note": "It lowers its site's symmetry to the point group -42m. Another site or form lies close, and the other methods might prefer it. In HSE06, r²SCAN, TASK and LAK it has a moment. In HSE06, r²SCAN, TASK and LAK other states lie between the host's edges, so the cell's own gap is narrower.", "HSE06": 1.757, "r²SCAN": 0.463, "TASK": 0.494, "LAK": 0.746}, {"member": "6.25% of the Si sites (3.0×10²¹ cm⁻³)", "note": "It lowers its site's symmetry to the point group -42m. Another site or form lies close, and the other methods might prefer it. In HSE06, r²SCAN, TASK and LAK it has a moment. In HSE06, r²SCAN, TASK and LAK other states lie between the host's edges, so the cell's own gap is narrower.", "HSE06": 1.719, "r²SCAN": 0.425, "TASK": 0.446, "LAK": 0.705}], "agreement": {"margin": 0.01, "all methods": {"on_each_member's_sign": {"agree": 3, "disagree": 0}, "on_each_pair's_order": {"agree": 3, "disagree": 0}}, "TASK against r²SCAN": {"on_each_member's_sign": {"agree": 3, "disagree": 0}, "on_each_pair's_order": {"agree": 3, "disagree": 0}, "mean_difference": 0.031, "mean_absolute_difference_as_percent_of_the_mean_size": 6.8, "mean_absolute_difference_in_changes_between_members_as_percent_of_their_mean_size": 32.8}, "LAK against r²SCAN": {"on_each_member's_sign": {"agree": 3, "disagree": 0}, "on_each_pair's_order": {"agree": 3, "disagree": 0}, "mean_difference": 0.29, "mean_absolute_difference_as_percent_of_the_mean_size": 63.2, "mean_absolute_difference_in_changes_between_members_as_percent_of_their_mean_size": 42.6}, "HSE06 against r²SCAN": {"on_each_member's_sign": {"agree": 2, "disagree": 0}, "on_each_pair's_order": {"agree": 1, "disagree": 0}, "mean_difference": 1.29, "mean_absolute_difference_as_percent_of_the_mean_size": 291.4, "mean_absolute_difference_in_changes_between_members_as_percent_of_their_mean_size": 0.0}}}, {"quantity": "the change in the gap between the host's band edges, at the undoped lattice, in eV", "methods_and_checks": ["Plane-wave PAW calculations in VASP 6.6.1 (our patched build) of ordered supercells with the undoped lattice, on r²SCAN's structures (with rVV10 in a layered host), with no spin–orbit coupling. Our own script unfolds their bands onto the host's. None of these functionals has the carriers' dynamical screening, which narrows a real doped crystal's gap, and only the hybrid has part of their exchange. The gap's narrowing by carriers missed our check: for Si in β-Ga₂O₃ and Zn in GaAs, HSE06 gave only about 12% of that inferred from measurements, and the meta-GGAs about 5%. For 11 isovalent dopants in tetrahedral hosts and In₂O₃, HSE06's change of gap, with the lattice free, always had the measured sign, and a median error of 0.02 eV, or 18% (15 to 34% in the meta-GGAs). It missed our check on the differences between one host's dopants. The array's shape matters. For 147 dopants in two shapes of cell, scaled to one concentration, r²SCAN's change of gap differed by a median of 0.012 eV (28% of it), and for one in ten by over 0.04 eV, or more than its own size. The edges are the host's own, at Γ and at X, and each is the mean of any states that the dopant splits, at one k-point of the cell. Its own states, a split-off one or another valley may lie further into the gap."], "members": [{"member": "1.56% of the Si sites (7.6×10²⁰ cm⁻³)", "note": "It lowers its site's symmetry to the point group -42m. Another site or form lies close, and the other methods might prefer it. In r²SCAN, TASK and LAK it has a moment. In r²SCAN, TASK and LAK other states lie between the host's edges, so the cell's own gap is narrower.", "r²SCAN": 0.048, "TASK": 0.045, "LAK": 0.03}, {"member": "3.12% of the Si sites (1.5×10²¹ cm⁻³)", "note": "It lowers its site's symmetry to the point group -42m. Another site or form lies close, and the other methods might prefer it. In HSE06, r²SCAN, TASK and LAK it has a moment. In HSE06, r²SCAN, TASK and LAK other states lie between the host's edges, so the cell's own gap is narrower.", "HSE06": 0.105, "r²SCAN": 0.11, "TASK": 0.105, "LAK": 0.077}, {"member": "6.25% of the Si sites (3.0×10²¹ cm⁻³)", "note": "It lowers its site's symmetry to the point group -42m. Another site or form lies close, and the other methods might prefer it. In HSE06, r²SCAN, TASK and LAK it has a moment. In HSE06, r²SCAN, TASK and LAK other states lie between the host's edges, so the cell's own gap is narrower.", "HSE06": 0.23, "r²SCAN": 0.238, "TASK": 0.231, "LAK": 0.18}], "agreement": {"margin": 0.01, "all methods": {"on_each_member's_sign": {"agree": 3, "disagree": 0}, "on_each_pair's_order": {"agree": 3, "disagree": 0}}, "TASK against r²SCAN": {"on_each_member's_sign": {"agree": 3, "disagree": 0}, "on_each_pair's_order": {"agree": 3, "disagree": 0}, "mean_difference": -0.005, "mean_absolute_difference_as_percent_of_the_mean_size": 3.8, "mean_absolute_difference_in_changes_between_members_as_percent_of_their_mean_size": 2.1}, "LAK against r²SCAN": {"on_each_member's_sign": {"agree": 3, "disagree": 0}, "on_each_pair's_order": {"agree": 3, "disagree": 0}, "mean_difference": -0.0363, "mean_absolute_difference_as_percent_of_the_mean_size": 27.5, "mean_absolute_difference_in_changes_between_members_as_percent_of_their_mean_size": 21.1}, "HSE06 against r²SCAN": {"on_each_member's_sign": {"agree": 2, "disagree": 0}, "on_each_pair's_order": {"agree": 1, "disagree": 0}, "mean_difference": -0.0065, "mean_absolute_difference_as_percent_of_the_mean_size": 3.7, "mean_absolute_difference_in_changes_between_members_as_percent_of_their_mean_size": 2.3}}}, {"quantity": "the change in the gap once the lattice is free, in eV", "methods_and_checks": ["Plane-wave PAW calculations in VASP 6.6.1 (our patched build) of ordered supercells with the undoped lattice, on r²SCAN's structures (with rVV10 in a layered host), with no spin–orbit coupling. Our own script unfolds their bands onto the host's. None of these functionals has the carriers' dynamical screening, which narrows a real doped crystal's gap, and only the hybrid has part of their exchange. The gap's narrowing by carriers missed our check: for Si in β-Ga₂O₃ and Zn in GaAs, HSE06 gave only about 12% of that inferred from measurements, and the meta-GGAs about 5%. For 11 isovalent dopants in tetrahedral hosts and In₂O₃, HSE06's change of gap, with the lattice free, always had the measured sign, and a median error of 0.02 eV, or 18% (15 to 34% in the meta-GGAs). It missed our check on the differences between one host's dopants. The array's shape matters. For 147 dopants in two shapes of cell, scaled to one concentration, r²SCAN's change of gap differed by a median of 0.012 eV (28% of it), and for one in ten by over 0.04 eV, or more than its own size. The edges are the host's own, at Γ and at X, and each is the mean of any states that the dopant splits, at one k-point of the cell. Its own states, a split-off one or another valley may lie further into the gap. To that is added the undoped host's change of gap, in r²SCAN, under the strain that would free the doped cell."], "members": [{"member": "1.56% of the Si sites (7.6×10²⁰ cm⁻³)", "note": "It lowers its site's symmetry to the point group -42m. Another site or form lies close, and the other methods might prefer it. In r²SCAN, TASK and LAK it has a moment. In r²SCAN, TASK and LAK other states lie between the host's edges, so the cell's own gap is narrower.", "r²SCAN": 0.05, "TASK": 0.047, "LAK": 0.032}, {"member": "3.12% of the Si sites (1.5×10²¹ cm⁻³)", "note": "It lowers its site's symmetry to the point group -42m. Another site or form lies close, and the other methods might prefer it. In HSE06, r²SCAN, TASK and LAK it has a moment. In HSE06, r²SCAN, TASK and LAK other states lie between the host's edges, so the cell's own gap is narrower.", "HSE06": 0.108, "r²SCAN": 0.114, "TASK": 0.109, "LAK": 0.081}, {"member": "6.25% of the Si sites (3.0×10²¹ cm⁻³)", "note": "It lowers its site's symmetry to the point group -42m. Another site or form lies close, and the other methods might prefer it. In HSE06, r²SCAN, TASK and LAK it has a moment. In HSE06, r²SCAN, TASK and LAK other states lie between the host's edges, so the cell's own gap is narrower.", "HSE06": 0.238, "r²SCAN": 0.246, "TASK": 0.239, "LAK": 0.188}], "agreement": {"margin": 0.01, "all methods": {"on_each_member's_sign": {"agree": 3, "disagree": 0}, "on_each_pair's_order": {"agree": 3, "disagree": 0}}, "TASK against r²SCAN": {"on_each_member's_sign": {"agree": 3, "disagree": 0}, "on_each_pair's_order": {"agree": 3, "disagree": 0}, "mean_difference": -0.005, "mean_absolute_difference_as_percent_of_the_mean_size": 3.7, "mean_absolute_difference_in_changes_between_members_as_percent_of_their_mean_size": 2.0}, "LAK against r²SCAN": {"on_each_member's_sign": {"agree": 3, "disagree": 0}, "on_each_pair's_order": {"agree": 3, "disagree": 0}, "mean_difference": -0.0363, "mean_absolute_difference_as_percent_of_the_mean_size": 26.6, "mean_absolute_difference_in_changes_between_members_as_percent_of_their_mean_size": 20.4}, "HSE06 against r²SCAN": {"on_each_member's_sign": {"agree": 2, "disagree": 0}, "on_each_pair's_order": {"agree": 1, "disagree": 0}, "mean_difference": -0.007, "mean_absolute_difference_as_percent_of_the_mean_size": 3.9, "mean_absolute_difference_in_changes_between_members_as_percent_of_their_mean_size": 1.5}}}, {"quantity": "the lattice's mean linear strain over the dopants' density, in Å³", "methods_and_checks": ["r²SCAN in VASP 6.6.1 (our patched build): the stress of an ordered supercell, relaxed at the undoped lattice, over the host's stiffness. Against measured lattices, for 17 dopants in Si, Ge, diamond, GaAs, GaSb and two oxides, the median error in the strain over the dopants' density was 0.25 Å³, or 9%, with every sign right, which passed our check. In those oxides, Nb's in SrTiO₃ was 1% too large, and Sn's in In₂O₃ 37% too small. It has no layered host."], "members": [{"member": "1.56% of the Si sites (7.6×10²⁰ cm⁻³)", "note": "It lowers its site's symmetry to the point group -42m. Another site or form lies close, and the other methods might prefer it. In r²SCAN, TASK and LAK it has a moment. In r²SCAN, TASK and LAK other states lie between the host's edges, so the cell's own gap is narrower.", "r²SCAN": 1.31}, {"member": "3.12% of the Si sites (1.5×10²¹ cm⁻³)", "note": "It lowers its site's symmetry to the point group -42m. Another site or form lies close, and the other methods might prefer it. In HSE06, r²SCAN, TASK and LAK it has a moment. In HSE06, r²SCAN, TASK and LAK other states lie between the host's edges, so the cell's own gap is narrower.", "r²SCAN": 1.3}, {"member": "6.25% of the Si sites (3.0×10²¹ cm⁻³)", "note": "It lowers its site's symmetry to the point group -42m. Another site or form lies close, and the other methods might prefer it. In HSE06, r²SCAN, TASK and LAK it has a moment. In HSE06, r²SCAN, TASK and LAK other states lie between the host's edges, so the cell's own gap is narrower.", "r²SCAN": 1.3}]}]}